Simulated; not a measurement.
{"formula": "LaNiBi2", "space_group": "P4/nmm", "property": "electric field gradients and quadrupole couplings", "method": {"name": "r²SCAN+rVV10", "program": "our DFT code", "known_error": "In our tests on 74 crystals, 83 quadrupole couplings of various elements lay typically 10% from the measured ones, and within 25% four times in five, though small ones can be far off."}, "notes": ["The gradients are for atoms at rest. Vzz is the tensor's principal value of largest size. A coupling is the size of eQVzz/h, for the isotope's tabulated quadrupole moment Q (Stone, IAEA, INDC(NDS)-0833, 2021, and for Bi arXiv:2503.19488). A site's number counts its element's sites in the structure's order. The gradients are calculated with harder PAW data than usual, which can change the gradients at elements other than Bi by about a tenth.", "Spin–orbit coupling is left out, which can move the gradients at and beside Bi. In our tests it moved some heavy elements' by next to nothing, and Bi's in Bi₂Se₃ by over half.", "The gradient at Ni is less sure than the known error says. In our repeats of gradients over 0.3 × 10²¹ V/m² that passed our other checks, our DFT code's and VASP's sizes differed by over a quarter at 17 of 48 sites of Ni and 12 of 44 of Ir, against 4% of all others."], "caution": "Some of these results are doubtful; see the notes after them.", "values": {"sites": {"La": {"Vzz_1e21_V_per_m2": -3.08, "asymmetry": 0.0, "isotope": "139La", "quadrupole_coupling_size_MHz": 15.4, "highest_NQR_line_MHz": 3.29}, "Ni": {"Vzz_1e21_V_per_m2": 0.8, "asymmetry": 0.0, "isotope": "61Ni", "quadrupole_coupling_size_MHz": 3.12, "highest_NQR_line_MHz": 1.56}, "Bi1": {"Vzz_1e21_V_per_m2": -83.3, "asymmetry": 0.0, "Vzz_axis": "along c", "isotope": "209Bi", "quadrupole_coupling_size_MHz": 850, "highest_NQR_line_MHz": 142}, "Bi2": {"Vzz_1e21_V_per_m2": 13.0, "asymmetry": 0.0, "Vzz_axis": "along c", "isotope": "209Bi", "quadrupole_coupling_size_MHz": 132, "highest_NQR_line_MHz": 22.1}}}, "structure": {"origin_choice": 2, "cell": {"a": 4.564, "c": 9.932}, "sites": [["La", "2c", 0.25, 0.25, 0.2319], ["Ni", "2a", 0.75, 0.25, 0], ["Bi", "2b", 0.75, 0.25, 0.5], ["Bi", "2c", 0.25, 0.25, 0.8673]], "relaxed_in": "r²SCAN+rVV10", "starting_structure": "a calculated one from the Open Quantum Materials Database"}, "ground_state": {"method": "r²SCAN+rVV10", "program": "our DFT code", "energy_above_hull_meV_per_atom": 25, "magnetic_order": "none"}, "notes_on_the_results": {"notes": ["By Löwdin's projections, Bi1's p orbital along the axis of Vzz holds 1.36 electrons, and the two across it 0.99 each on average; Bi2's p orbital along the axis of Vzz holds 1.20 electrons, and the two across it 1.23 each on average. These counts move charge from anions to cations, so they compare only between sites with like neighbours, and to about 0.03 electron. In our tests such counts followed large changes of a gradient, but not always those of about 10%.", "At La and Ni, a coarser mesh of k-points may change the gradient by up to a quarter, or by 0.04 × 10²¹ V/m² where it is small."]}, "run_times": {"this_property": ["Our DFT code, r²SCAN+rVV10 single point with electric field gradients, 2 runs (8 atoms, 800 eV cutoff): 37 s (968 k-points) and 62 s (1,960 k-points) on 16 vCPUs (AMD EPYC).", "Our DFT code, r²SCAN+rVV10 single point (8 atoms, 432 k-points): 34 s on 4 vCPUs (AMD EPYC).", "Together these used 29 vCPU-minutes."]}}